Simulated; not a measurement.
{"formula": "NbMn2Al5", "space_group": "I4/mmm", "property": "orbital make-up of the electronic states", "method": {"name": "r²SCAN, with Löwdin's projections of the states", "program": "our DFT code", "known_error": "In our tests on 61 crystals, our DFT code and VASP agreed within 0.05 eV on a centre and 1 point on a share nine times in ten, but another choice of orbitals often changes a share by 10 to 60% of itself, and typically moves a centre by 0.1 eV, or by 0.3 for an early metal's d and 0.7 for a metal's p."}, "notes": ["Our DFT code projects the states on free atoms' orbitals, made orthogonal by Löwdin's method, and our own script averages over energy, so counts and shares are approximate.", "A shell's centre is the mean energy of the middle 80% of its filled states, over all its element's atoms, and its marks are the means around their 10% and 90% points. Its count includes its share of the bonds, so a formally empty shell has one too.", "Energies are from the Fermi level, and states are counted down to −12 eV, or −17 for Nb 4d and Al 3p. A shell may have gaps between its marks, so its centre is a mean and needn't be a level. Weight in a distant band can pull a mark far out, and the centre too.", "Densities of states are of both spins, and are converged to about 5%, except beside narrow peaks and in dips. Those at the Fermi level are averaged over about 0.1 eV, so beside a steep edge they take in its tail.", "The rest of the states lies in shells that aren't named, such as most elements' outer s, or in no orbital, as between the atoms. Most metals' empty p shells aren't projected on, so their neighbours' counts and shares take in part of that weight.", "The remaining notes are on the crystal's structure and ground state.", "r²SCAN can give a metal moments that are too large, or that the real one lacks, and can choose the wrong order."], "values": {"filled_shells": {"Nb 4d": {"electrons_per_atom": 4.8, "centre_eV": -2.66, "lower_mark_eV": -5.8, "upper_mark_eV": -0.7}, "Mn 3d": {"electrons_per_atom": 5.9, "centre_eV": -2.39, "lower_mark_eV": -4.4, "upper_mark_eV": -0.9}, "Al 3p": {"electrons_per_atom": 2.2, "centre_eV": -4.15, "lower_mark_eV": -8.1, "upper_mark_eV": -1.4}}, "states_at_the_fermi_level_per_eV_per_atom": 0.41, "mean_states_per_eV_per_atom_in_ranges_from_the_fermi_level": {"−1.5 to 0 eV": 0.45, "−0.3 to 0 eV": 0.35, "0 to 0.3 eV": 0.4, "0 to 1.5 eV": 0.6}, "shares_at_the_fermi_level_percent": {"Mn 3d": 44, "Nb 4d": 23, "Al 3p": 22, "the rest": 11}, "states_at_the_fermi_level_per_eV_per_atom_of_its_element": {"Nb 4d": 0.76, "Mn 3d": 0.71, "Al 3p": 0.14}}, "structure": {"cell": {"a": 3.888, "c": 15.349}, "sites": [["Nb", "2a", 0, 0, 0], ["Mn", "4e", 0, 0, 0.2454], ["Al", "2b", 0, 0, 0.5], ["Al", "8g", 0, 0.5, 0.1369]], "relaxed_in": "r²SCAN", "starting_structure": "a calculated one from the Alexandria database"}, "ground_state": {"method": "r²SCAN", "program": "our DFT code", "energy_above_hull_meV_per_atom": 35, "magnetic_order": "ferromagnetic"}, "notes_on_the_results": {"notes": ["Within 1.5 eV of the Fermi level the density of states, per eV and atom and averaged over about 0.1 eV, is highest (1.01) at +1.35 eV. Within 1.5 eV of the Fermi level it is lowest (0.29) at −0.40 eV."]}, "run_times": {"this_property": ["Our DFT code, r²SCAN single point with density of states (8 atoms, 10×10×10 k-mesh, 17×17×17 k-mesh for the density of states, spin-polarised): 33 s on 16 vCPUs (AMD EPYC)."]}}